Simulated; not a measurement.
{"formula": "Ba2Gd2Si4O13", "space_group": "C2/c", "property": "electronic permittivity and Born charges", "method": {"name": "HSE06 perturbation theory, with the ions held, on the structure from r²SCAN, in its magnetic order", "program": "dft", "known_error": "In our tests of HSE06 on 15 magnetic insulators, beside four in which it gave no value or didn't finish, the electronic permittivity was typically 6% from the measured one, and no crystal's mean error was much over 10%, except in two compounds of Eu, whose values were 20 and 51% too high."}, "notes": ["The indices and the reflectance, at normal incidence, hold well below the gap and above the vibrations, and the polarisability is by Clausius and Mossotti's relation. A single permittivity is a mean over directions, and the single index and the reflectance follow from the mean electronic permittivity. The principal indices are listed lowest first, and the birefringence is their spread.", "Tensors have x along a and y in the plane of a and b, and a Born tensor is that of the atom at its site's listed position, with a row for each direction of the field. An element's sites are numbered in the structure's order.", "The structure's stability wasn't tested in HSE06.", "The remaining notes are on the crystal's structure and ground state.", "The gap in r²SCAN is typically 20 to 30% too narrow, by our tests.", "r²SCAN can choose the wrong magnetic order, or give one to a crystal that really has none."], "caution": "The crystal's structure or ground state is in some doubt; see the notes after the results.", "structure": {"cell": {"a": 12.919, "b": 5.228, "c": 17.552, "beta": 104.08}, "sites": [["Ba", "8f", 0.1627, 0.0036, 0.3331], ["Gd", "8f", 0.1144, 0.0108, 0.5845], ["Si", "8f", 0.0623, 0.4541, 0.1836], ["Si", "8f", 0.1186, 0.4667, 0.9566], ["O", "4e", 0, 0.3549, 0.25], ["O", "8f", 0.0188, 0.3566, 0.4004], ["O", "8f", 0.071, 0.178, 0.9622], ["O", "8f", 0.0813, 0.2445, 0.6892], ["O", "8f", 0.1572, 0.4006, 0.5411], ["O", "8f", 0.1647, 0.2727, 0.1932], ["O", "8f", 0.2063, 0.4579, 0.9043]], "relaxed_in": "r²SCAN", "starting_structure": "a measured one from the Crystallography Open Database"}, "values": {"electronic_permittivity": 3.05, "refractive_index": 1.75, "principal_refractive_indices": [1.729, 1.752, 1.759], "birefringence": 0.03, "reflectance_below_the_gap": 0.074, "electronic_polarisability_Å3_per_formula_unit": 27.9, "electronic_permittivity_tensor": [[3.02, 0, -0.04], [0, 3.09, 0], [-0.04, 0, 3.04]], "born_charges_e": [{"site": "Ba", "mean": 2.72, "tensor": [[2.63, -0.19, 0.07], [-0.17, 2.67, -0.07], [0.07, -0.14, 2.87]]}, {"site": "Gd", "mean": 3.83, "tensor": [[3.79, -0.06, -0.15], [-0.15, 4.09, 0.04], [-0.16, -0.16, 3.6]]}, {"site": "Si1", "mean": 3.16, "tensor": [[3.06, 0.12, -0.09], [-0.12, 3.22, -0.09], [-0.37, -0.17, 3.21]]}, {"site": "Si2", "mean": 3.21, "tensor": [[3.27, 0.05, -0.24], [0.1, 3.14, 0.15], [-0.02, -0.12, 3.22]]}, {"site": "O1", "mean": -2.0, "tensor": [[-2.13, 0, 0.72], [0, -1.51, 0], [1.0, 0, -2.35]]}, {"site": "O2", "mean": -1.95, "tensor": [[-1.97, -0.28, -0.57], [-0.33, -1.75, -0.14], [-0.55, -0.08, -2.12]]}, {"site": "O3", "mean": -2.06, "tensor": [[-1.88, -0.48, 0.03], [-0.48, -2.28, 0.31], [-0.01, 0.31, -2.0]]}, {"site": "O4", "mean": -1.94, "tensor": [[-1.48, 0.31, 0.16], [0.25, -2.37, -0.17], [0.23, -0.17, -1.99]]}, {"site": "O5", "mean": -1.97, "tensor": [[-1.49, -0.16, -0.01], [-0.21, -2.24, 0.57], [-0.04, 0.56, -2.18]]}, {"site": "O6", "mean": -1.95, "tensor": [[-2.0, 0.18, 0.08], [0.14, -1.96, -0.12], [0.08, -0.11, -1.89]]}, {"site": "O7", "mean": -2.06, "tensor": [[-2.86, -0.09, 0.36], [-0.16, -1.76, -0.11], [0.26, -0.1, -1.55]]}]}, "ground_state": {"method": "r²SCAN", "program": "dft", "energy_above_hull_meV_per_atom": 0, "magnetic_order": "antiferromagnetic", "kind_of_order_is_decided_in_this_method": false}, "notes_on_the_results": {"notes": ["The remaining notes are on the crystal's structure and ground state.", "The magnetic order is undecided, since the lowest states are too close to rank with confidence."]}, "run_times": {"this_property": ["HSE06 single point (42 atoms, 9 k-points, spin-polarised): 91 s on 16 vCPUs (Intel Xeon).", "HSE06 DFPT permittivity and Born charges with their ground state (42 atoms, 9 k-points, further k-points of its own for the field's response, spin-polarised): 16 min on 32 vCPUs (Intel Xeon).", "Together these used 9.1 vCPU-hours."]}}